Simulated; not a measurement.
{"formula": "Zr4SbN2S", "space_group": "P-6m2", "property": "Bader charges", "method": {"name": "r²SCAN, with Bader's analysis of the density", "program": "our DFT code", "known_error": "In our tests on over 100 crystals, our DFT code's and VASP's mean charges of an element differed by 0.01 e in the median, and by about 0.3 e at most, in perchlorates, where our DFT code's match a calculation with all the electrons."}, "notes": ["Sites are numbered by element in the order of the structure's list, and are given only where an element's atoms differ by 0.05 e or more.", "A Bader charge is not an oxidation state: in a salt it's usually smaller, and in an alloy it also counts how the atoms share the space.", "Our own script averages the atoms' charges, and gives any maximum of the density on a bond between two like atoms of a non-metal or metalloid to those atoms.", "Electrons between the atoms, as in an electride, count as an atom's unless the density has a maximum there.", "The values leave out spin–orbit coupling."], "values": {"mean_charges_e": {"Zr": 1.64, "Sb": -1.17, "N": -1.98, "S": -1.44}, "charges_of_unlike_sites_e": {"Zr1": 1.73, "Zr2": 1.55}, "mean_basin_volumes_Å3": {"Zr": 13.5, "Sb": 27.9, "N": 13.1, "S": 21.6}}, "structure": {"cell": {"a": 3.447, "c": 12.599}, "sites": [["Zr", "2g", 0, 0, 0.3565], ["Zr", "2h", "1/3", "2/3", 0.1735], ["Sb", "1a", 0, 0, 0], ["N", "2i", "2/3", "1/3", 0.2656], ["S", "1d", "1/3", "2/3", 0.5]], "relaxed_in": "r²SCAN", "starting_structure": "a calculated one from the Open Quantum Materials Database"}, "ground_state": {"method": "r²SCAN", "program": "our DFT code", "energy_above_hull_meV_per_atom": 110, "magnetic_order": "none"}, "run_times": {"this_property": ["Our DFT code, r²SCAN single point with Bader charges (8 atoms, 784 k-points): 19 s on 4 vCPUs (AMD EPYC)."]}}